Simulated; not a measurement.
{"formula": "La3AlO", "space_group": "Cmcm", "property": "plasma frequency and Fermi velocity", "method": {"name": "r²SCAN+rVV10", "program": "The DFT code and BoltzTraP2 26.3.1", "known_error": "In our tests on 28 metals, its plasma frequencies missed the measured ones by 13% in the median and were mostly too high, most of all in the magnets Fe and FeSn, at 1.7 and 2.6 times the measured."}, "notes": ["BoltzTraP2 interpolated the bands from 1309 irreducible k-points. The sums over the Fermi surface are at 300 K, without spin–orbit coupling. The plasma frequency is Drude's, unscreened. All electrons are taken to have one mean free path λ, which isn't calculated. Correlations that make electrons heavier are left out.", "These are the figures of the magnetic order that is given, and can change much with that order."], "values": {"plasma_frequency_eV": 2.25, "rms_fermi_velocity_1e5_m_per_s": 2.93, "resistivity_times_mean_free_path_1e-16_ohm_m2": 30.3, "lowest_plasma_frequency_eV": 1.24, "highest_plasma_frequency_eV": 3.14, "resistivity_times_mean_free_path_along_best_axis_1e-16_ohm_m2": 17.0, "resistivity_times_mean_free_path_along_worst_axis_1e-16_ohm_m2": 88.5}, "structure": {"cell": {"a": 3.859, "b": 12.96, "c": 10.202}, "sites": [["La", "4c", 0, 0.0448, 0.25], ["La", "8f", 0, 0.3723, 0.0443], ["Al", "4c", 0, 0.7441, 0.25], ["O", "4a", 0, 0, 0]], "relaxed_in": "r²SCAN+rVV10", "starting_structure": "a calculated one from the Alexandria database"}, "ground_state": {"method": "r²SCAN+rVV10", "program": "dft", "energy_above_hull_meV_per_atom": 96, "magnetic_order": "antiferromagnetic"}, "notes_on_the_results": {"notes": ["The plasma frequency is 3.14 eV along a, 1.95 along c and 1.24 along b, with a root mean square of 2.25. On their own k-mesh, these sums have 0.58 states per eV and atom at the Fermi level.", "The resistivity times λ is 17.0 × 10⁻¹⁶ Ω m² along a, 34.9 along c and 88.5 along b, with a harmonic mean of 30.3.", "The remaining notes are on the crystal's structure and ground state.", "The crystal lies 96 meV per atom above another structure of this formula, one from the Materials Project in space group Pm-3m.", "Each spin is spread over several atoms or lies between them. The spin density's absolute value adds up to 0.99 μB per formula unit, and the moments within atomic spheres, without their signs, to 0.22. The state that counts as parallel spins has a net moment of 0.52 μB per formula unit. DFT often gives a metal weak moments that the real one lacks, so this one's may not be real."]}, "run_times": {"this_property": ["r²SCAN+rVV10 single point with band energies, 10 runs (20 atoms, 216 k-points, spin-polarised): from 2.1 min (bands at 320 k-points) to 8.1 min (bands at 500 k-points) on 16 vCPUs (Intel Xeon), summing to 43 min.", "BoltzTraP2, band interpolation and Boltzmann transport, 5 runs (20 atoms, 24 bands): from 3 s (36 irreducible k-points) to 15 s (1,309 irreducible k-points) on 4 vCPUs, summing to 38 s.", "Together these used 12 vCPU-hours."]}}